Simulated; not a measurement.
{"formula": "Ca2Zn3Ga", "space_group": "Fmmm", "property": "electric field gradients and quadrupole couplings", "method": {"name": "r²SCAN", "program": "dft", "known_error": "In our tests on 74 crystals, 83 quadrupole couplings of various elements lay typically 10% from the measured ones, and within 25% four times in five, though small ones can be far off."}, "notes": ["The gradients are for atoms at rest. Vzz is the tensor's principal value of largest size. A coupling is the size of eQVzz/h, for the isotope's tabulated quadrupole moment Q (Stone, IAEA, INDC(NDS)-0833, 2021). A site's number counts its element's sites in the structure's order."], "caution": "Some of these results are doubtful; see the notes after them.", "values": {"sites": {"Ca1": {"Vzz_1e21_V_per_m2": -0.43, "asymmetry": 0.63, "isotope": "43Ca", "quadrupole_coupling_size_MHz": 0.42, "highest_NQR_line_MHz": 0.086}, "Ca2": {"Vzz_1e21_V_per_m2": 0.38, "asymmetry": 0.27, "isotope": "43Ca", "quadrupole_coupling_size_MHz": 0.375, "highest_NQR_line_MHz": 0.08}, "Zn1": {"Vzz_1e21_V_per_m2": 8.59, "asymmetry": 0.1, "isotope": "67Zn", "quadrupole_coupling_size_MHz": 25.3, "highest_NQR_line_MHz": 7.59}, "Zn2": {"Vzz_1e21_V_per_m2": 8.77, "asymmetry": 0.07, "isotope": "67Zn", "quadrupole_coupling_size_MHz": 25.9, "highest_NQR_line_MHz": 7.75}, "Ga": {"Vzz_1e21_V_per_m2": 9.1, "asymmetry": 0.01, "Vzz_axis": "along a", "isotope": "69Ga", "quadrupole_coupling_size_MHz": 37.6, "highest_NQR_line_MHz": 18.8}}}, "structure": {"cell": {"a": 7.461, "b": 8.903, "c": 15.426}, "sites": [["Ca", "8f", 0.25, 0.25, 0.25], ["Ca", "8g", 0.2466, 0, 0], ["Zn", "8i", 0, 0, 0.167], ["Zn", "16m", 0, 0.2486, 0.4167], ["Ga", "8i", 0, 0, 0.3341]], "relaxed_in": "r²SCAN", "starting_structure": "a calculated one from the Alexandria database"}, "ground_state": {"method": "r²SCAN", "program": "dft", "energy_above_hull_meV_per_atom": 31, "magnetic_order": "none"}, "notes_on_the_results": {"notes": ["By Löwdin's projections, Ga's p orbital along the axis of Vzz holds 0.97 electrons, and the two across it 1.13 each on average. These counts move charge from anions to cations, so they compare only between sites with like neighbours, and to about 0.03 electron. In our tests an imbalance of under 0.2 electron followed the gradient poorly.", "At Ca1, Ca2, Zn1 and Zn2, a coarser mesh of k-points may change the gradient by up to a quarter, or by 0.04 × 10²¹ V/m² where it is small.", "The remaining notes are on the crystal's structure and ground state.", "The crystal lies 31 meV per atom above another structure of this formula, one from the Materials Project in space group Cm."]}, "run_times": {"this_property": ["r²SCAN single point with electric field gradients, 2 runs (12 atoms): 11 s (400 k-points) and 15 s (720 k-points) on 16 vCPUs.", "r²SCAN single point (12 atoms, 400 k-points): 21 s on 16 vCPUs (Intel Xeon).", "Together these used 13 vCPU-minutes."]}}